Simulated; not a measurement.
{"formula": "Zr5Zn", "space_group": "Cmmm", "property": "optical response and colour of a metal", "method": {"name": "r²SCAN", "program": "dft", "known_error": "In our tests on 21 metals, its reflectance near 633 nm missed the measured one by 4 percentage points in the median, but by 19 to 28 in copper, TiN and AuAl₂, and in an earlier test by 38 in VN."}, "notes": ["The spectrum is that of independent particles, without local fields or spin–orbit coupling. The free electrons' damping isn't calculated, but taken as 0.1 eV. The transitions between bands are smeared by 0.1 eV, and their lifetimes, which would smooth peaks and dips, are left out.", "A reflectance is a flat surface's at normal incidence, and the colour is that of its mirror reflection in daylight. They and ε are means over polarisations. The film is free-standing and has that mean ε, and the sunlight is AM1.5G. The sphere is far smaller than the wavelength, and a value for a range is a mean over photon energy.", "The lowest plasmon is taken as the first energy at which ε₁ rises through zero with an ε₂ under 2, or under 5 if that zero is sharp. The strongest peak of energy loss can lie far higher. Over 8 eV ε₁ often grazes zero, so the plasmon can be many eV wide, and another zero could have counted. Its energy hasn't been tested against measurement."], "caution": "The crystal's structure or ground state is in some doubt; see the notes after the results.", "values": {"unscreened_plasma_energy_of_free_electrons_eV": 3.0, "least_unscreened_plasma_energy_over_polarisations_eV": 2.85, "polarisation_of_plasmon_and_onset": "along b", "lowest_plasmon_eV": 15.83, "interband_onset_eV": null, "reflectance_percent": {"450 nm": 56, "550 nm": 58, "633 nm": 62, "650 nm": 63}, "permittivity_at_633_nm": {"ε1": -6.9, "ε2": 23}, "interband_ε2": {"0.5 eV": 102, "0.75 eV": 59, "1 eV": 54, "1.25 eV": 45, "1.5 eV": 33, "2 eV": 22, "3 eV": 15, "5 eV": 6.8}, "plasmonic_quality_−ε1/ε2_at_633_nm": 0.3, "colour_CIELAB": {"L*": 81, "a*": 2, "b*": 3, "C*": 3}, "sunlight_absorbed_by_an_opaque_piece_percent": 36, "daylight_through_a_10_nm_film_percent": 21, "width_of_hyperbolic_range_eV": 0.0, "absorption_of_a_small_sphere_in_water_um2_per_um3": {"400 to 700 nm": 14, "700 to 1350 nm": 3.8}, "mean_interband_ε2_from_800_to_2500_nm": 54}, "structure": {"cell": {"a": 4.426, "b": 13.385, "c": 4.356}, "sites": [["Zr", "2a", 0, 0, 0], ["Zr", "4i", 0, 0.3382, 0], ["Zr", "4j", 0, 0.1634, 0.5], ["Zn", "2c", 0.5, 0, 0.5]], "relaxed_in": "r²SCAN", "starting_structure": "a calculated one from the Alexandria database"}, "ground_state": {"method": "r²SCAN", "program": "dft", "energy_above_hull_meV_per_atom": 63, "magnetic_order": "none"}, "notes_on_the_results": {"notes": ["The free electrons' plasma energy is 3.00 eV (2.8 along a, 3.2 along b and 2.9 along c). The plasmon is given for light polarised along b, where the crystal conducts best. With the transitions between bands, the lowest plasmon lies at 15.83 eV, where that polarisation's ε₁ rises through zero and ε₂, with the free electrons' part, is 0.47.", "For light polarised along b, the ε₂ of the transitions between bands is already over 1 at 0.3 eV, the lowest energy that is looked at, so no onset is given. A clear window, in which it stays under 1 just above the plasmon, is looked for only where the plasmon lies under 5 eV.", "At 633 nm, depending on the polarisation, it reflects 63% along a, 61% along b and 63% along c, a contrast of 2 points.", "The absorption of a small sphere of it in water has no strong, clear peak between 0.5 and 5 eV, but rises to 76 μm² per μm³ by 5 eV. The sphere's plasmon needs ε₁ near −3.5 and a small ε₂.", "From 0.92 eV to 1.10 eV, ε₁ is negative for one polarisation and positive for another. But to count as hyperbolic it has to be larger in size than ε₂ in both, and no such range is 0.05 eV wide. Within that stretch it comes nearest at 1.04 eV, where ε is 2.4 + 52i along a, −9.7 + 52i along b and −0.89 + 58i along c.", "The remaining notes are on the crystal's structure and ground state.", "Another structure of this formula, one from Alexandria in space group P4/mmm, lies 19 meV per atom below the crystal."]}, "run_times": {"this_property": ["r²SCAN single point with independent-particle optics (6 atoms, 480 k-points, 240-point k-mesh for the optics, 100 bands, k·p interpolation between the k-points): 60 s on 4 vCPUs (Intel Xeon)."]}}